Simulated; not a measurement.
{"formula": "Ca3Fe2O5Br2", "space_group": "I4/mmm", "property": "refractive index and optical absorption", "method": {"name": "r²SCAN+U+rVV10 by independent particles, moved to HSE06's gap, without excitons, local fields, phonons or spin–orbit coupling", "program": "dft", "known_error": "We have no test on magnets, and in our tests on 54 other crystals with direct gaps over 1.2 eV, it missed the refractive index measured below the gap by 3% on average."}, "notes": ["In a magnet one shift for all transitions is crude, and those within an ion's own shell, which colour many such crystals, are missing. Local fields would lower the index and the absorption most for light polarised perpendicular to its layers. In our tests on four layered semiconductors, that index less the one within the layers was 0.2 to 0.6 too high, so a large birefringence may be half the real one, and a small one many times too small or of the wrong sign.", "The onsets share the error of HSE06's gap. In our tests on 44 magnetic insulators of 3d metals, HSE06 missed the measured gap, mostly an edge of absorption, by 0.7 eV on average, and was usually too wide.", "The remaining notes are on the crystal's structure and ground state.", "In our tests on oxides, the gap in r²SCAN with a U missed measured ones by 0.5 eV on average, and was about as often too wide as too narrow.", "r²SCAN+U+rVV10 can choose the wrong magnetic order, or give one to a crystal that really has none."], "values": {"refractive_index_at_long_wavelengths": 2.02, "electronic_permittivity": 4.09, "refractive_index_at_589_nm": 2.08, "refractive_index_at_589_nm_by_polarisation": {"across c": 2.1, "along c": 2.06}, "birefringence_at_long_wavelengths": 0.029, "birefringence_at_589_nm": 0.037, "abbe_number": 21, "onset_of_direct_absorption_at_1_per_μm_eV": 3.87, "onset_above_band_gap_eV": 0.19, "onset_of_direct_absorption_at_10_per_μm_eV": 4.03, "direct_absorption_at_589_nm_per_μm": 0, "efficiency_of_an_ideal_solar_cell_0.5_μm_thick_by_direct_absorption_percent": 0.2}, "structure": {"cell": {"a": 3.867, "c": 24.987}, "sites": [["Ca", "2a", 0, 0, 0], ["Ca", "4e", 0, 0, 0.1412], ["Fe", "4e", 0, 0, 0.4248], ["O", "2b", 0, 0, 0.5], ["O", "8g", 0, 0.5, 0.0849], ["Br", "4e", 0, 0, 0.3037]], "relaxed_in": "r²SCAN+U+rVV10 (U = 2.5 eV on Fe)", "starting_structure": "a calculated one from the Materials Project"}, "ground_state": {"method": "r²SCAN+U+rVV10", "program": "dft", "energy_above_hull_meV_per_atom": 8, "magnetic_order": "antiferromagnetic"}, "notes_on_the_results": {"notes": ["Every transition is moved up by 1.04 eV, which makes the least direct gap 3.72 eV, as in HSE06. The band gap in HSE06 is 3.69 eV, and without phonons nothing is absorbed between the two.", "The transition across r²SCAN+U+rVV10's least direct gap is forbidden or nearly so: its Kane energy 2|p|²/m is under 0.01 eV. The first transition at that point whose mean Kane energy is 1 eV or more lies 1.61 eV higher.", "Some polarisation reaches 1 per μm at 3.84 eV, and at 4.59 eV all of them do, a spread of 0.75 eV. By axis, it is first reached at 3.84 eV across c and 4.59 eV along c.", "Up to 11 eV, the mean ε₂, smoothed by 0.1 eV, has peaks of 1.6 at 4.2 eV, 6.5 at 5.4 eV and 6.0 at 8.3 eV."]}, "run_times": {"this_property": ["HSE06 single point with band energies (24 atoms, 36 k-points, bands at 8 k-points, spin-polarised): 90 s on 16 vCPUs (AMD EPYC).", "r²SCAN+U+rVV10 single point with independent-particle optics (24 atoms, 100 k-points, 234 bands, k·p interpolation between the k-points, spin-polarised): 86 s on 16 vCPUs (Intel Xeon).", "r²SCAN+U+rVV10 single point with independent-particle optics (24 atoms, 100 k-points, 1 k-point for the optics, 90 empty bands, spin-polarised): 63 s on 16 vCPUs (Intel Xeon).", "Together these used 64 vCPU-minutes."]}}